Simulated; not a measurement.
{"formula": "ZrCu2Ga2", "space_group": "I4/mmm", "property": "electric field gradients and quadrupole couplings", "method": {"name": "r²SCAN", "program": "dft", "known_error": "In our tests on 74 crystals, 83 quadrupole couplings of various elements lay typically 10% from the measured ones, and within 25% four times in five, though small ones can be far off."}, "notes": ["The gradients are for atoms at rest. Vzz is the tensor's principal value of largest size. A coupling is the size of eQVzz/h, for the isotope's tabulated quadrupole moment Q (Stone, IAEA, INDC(NDS)-0833, 2021)."], "caution": "Some of these results are doubtful; see the notes after them.", "values": {"sites": {"Zr": {"Vzz_1e21_V_per_m2": 4.65, "asymmetry": 0.0, "isotope": "91Zr", "quadrupole_coupling_size_MHz": 19.8, "highest_NQR_line_MHz": 5.94}, "Cu": {"Vzz_1e21_V_per_m2": -0.08, "asymmetry": 0.0, "Vzz_axis": "along c", "isotope": "63Cu", "quadrupole_coupling_size_MHz": 0.432, "highest_NQR_line_MHz": 0.216}, "Ga": {"Vzz_1e21_V_per_m2": 2.17, "asymmetry": 0.0, "isotope": "69Ga", "quadrupole_coupling_size_MHz": 8.99, "highest_NQR_line_MHz": 4.5}}}, "structure": {"cell": {"a": 3.866, "c": 10.286}, "sites": [["Zr", "2a", 0, 0, 0], ["Cu", "4d", 0, 0.5, 0.25], ["Ga", "4e", 0, 0, 0.3852]], "relaxed_in": "r²SCAN", "starting_structure": "a calculated one from the Alexandria database"}, "ground_state": {"method": "r²SCAN", "program": "dft", "energy_above_hull_meV_per_atom": 45, "magnetic_order": "none"}, "notes_on_the_results": {"notes": ["At Cu, a coarser mesh of k-points changes the gradient by 30%.", "By Löwdin's projections, Cu's d orbitals hold 9.70 electrons, and dxy + dx²−y² − (dxz + dyz)/2 − dz² is +0.02, with z along the axis of Vzz. These counts move charge from anions to cations, so they compare only between sites with like neighbours, and to about 0.03 electron. A positive imbalance makes Vzz more positive, but uneven p orbitals, which aren't counted, often outweigh it.", "At Zr and Ga, a coarser mesh of k-points may change the gradient by up to a quarter, or by 0.04 × 10²¹ V/m² where it is small."]}, "run_times": {"this_property": ["r²SCAN single point with electric field gradients, 2 runs (5 atoms): 15 s (2,304 k-points) and 32 s (5,400 k-points) on 4 vCPUs (AMD EPYC).", "r²SCAN single point (5 atoms, 1,125 k-points): 11 s on 4 vCPUs (AMD EPYC).", "Together these used 3.9 vCPU-minutes."]}}